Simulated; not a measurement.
{"formula": "Ti3TaN4", "space_group": "Pm-3m", "property": "a calculation that gave no result", "of": {"calculation": "a search for hops in a learned potential", "settings": {"ion": "N", "by": "interstitial"}}, "method": {"name": "a search for hops in a learned potential, for the crystal as relaxed in r²SCAN", "program": "UPET 0.3.1, and the DFT code"}, "structure": {"cell": {"a": 4.28}, "sites": [["Ti", "3c", 0, 0.5, 0.5], ["Ta", "1a", 0, 0, 0], ["N", "1b", 0.5, 0.5, 0.5], ["N", "3d", 0.5, 0, 0]], "relaxed_in": "r²SCAN", "starting_structure": "an ordered model of a disordered alloy, made by putting other elements into a structure from the Materials Project or the Crystallography Open Database and relaxing it with the learned potential PET-OMat"}, "ground_state": {"method": "r²SCAN", "program": "dft", "energy_above_hull_meV_per_atom": 64, "magnetic_order": "none"}, "notes_on_the_results": {"notes": ["No barrier is given for interstitial N, since the search in the learned potential failed to reach the saddle of a hop that may decide the barrier, and a second search, in PET-OMat, gave no sound path either. So DFT had no sound path to calculate. The search ran in the learned potential PET-MAD, in a supercell of 64 atoms that repeats every 8.6 Å, with the crystal's lattice held. The interstitial's forms were then relaxed again in a cell of 256 atoms (14.8 Å), whose energies are given. In PET-MAD the perfect supercell is slightly unstable: relaxed from small random shifts, its atoms end up to 0.08 Å from their sites, and its energy falls by 2.7 meV per atom, or 0.17 eV in all. The hops are those of the distorted supercell, with one of each kind standing for the rest. The interstitial can rest in several forms. Form A is at (0.40, 0.40, 0.40), with 3 Ti at 1.95 Å and 1 N at 1.35 Å. Form B, which is 0.10 eV higher, is at (0.11, 0.11, 0.43), with 2 Ti at 1.93 Å, 1 Ta at 2.04 Å and 1 N at 1.36 Å. Form C, which is 0.77 eV higher, is at (0.28, 0.28, 0.28), with 3 Ti at 1.87 Å and 1 Ta at 1.98 Å. Halfway along, and roughly relaxed by the potential in the smaller cell, 3 hops whose saddles weren't reached lie at 0.03 eV, 0.19 eV (though its saddle is probably over 0.65) and 0.57 eV (though its saddle is probably over 0.65). The search broke down there, so that is no result. One of their bands had its highest image at 1.34 eV when given up, which is no result either. The search was then repeated with PET-OMat as the potential. As the potential relaxes them, without DFT, the hops that it followed to a saddle cross the crystal in all three directions at 1.55 eV, which is at best an upper limit. That figure doesn't count as a value. Halfway along, and roughly relaxed by the potential in the smaller cell, one hop whose saddle wasn't reached lies at 1.00 eV. The search broke down there, so that is no result. Every barrier, place, length and energy here, but the perfect crystal's, comes from structures that the learned potential relaxed and DFT didn't. Fixed settings of the search for hops, unless a run says otherwise: BFGS relaxes the defect's forms to 0.015 eV/Å or for 150 steps, whichever comes first. A band starts with 5 to 9 images between its ends, and has springs of 1 eV/Å² and the improved tangent. FIRE moves it to 0.3 eV/Å or for 25 steps, and then, with its top image climbing and looser limits for the others, to 0.04 eV/Å or for 80 steps. A band that passes a resting place is split there. A top image that hasn't settled is then moved on its own, by BFGS. A hop is given up if its ends relax to other places, if over 0.12 eV/Å is left on its top image, or if an atom jumps over 2.2 Å between images. In a larger cell BFGS relaxes each form and saddle to 0.01 eV/Å or for 110 steps, with a saddle kept from moving along its band. Any band still running 120 minutes into the search is stopped, and so is any relaxation at 180 minutes. Within one search, any second potential only recalculates the energies, with no atom moved, and its figures aren't given here."]}, "run_times": {"this_calculation": ["The learned potential PET-MAD, relaxations and nudged elastic bands for an interstitial's hops (65 atoms, at least 3 paths, minima and saddles relaxed again with 257 atoms): 22 min on 16 vCPUs (Intel Xeon).", "The learned potential PET-OMat, relaxations and nudged elastic bands for an interstitial's hops (65 atoms, at least 4 paths, minima and saddles relaxed again with 257 atoms): 19 min on 16 vCPUs (AMD EPYC).", "Together these used 11 vCPU-hours."]}}